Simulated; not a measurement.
{"formula": "Y4Al2O9", "space_group": "P2_1/c", "property": "Bader charges", "method": {"name": "r²SCAN, with Bader's analysis of the density", "program": "our DFT code", "known_error": "In our tests on over 100 crystals, our DFT code's and VASP's mean charges of an element differed by 0.01 e in the median, and by about 0.3 e at most, in perchlorates, where our DFT code's match a calculation with all the electrons."}, "notes": ["Sites are numbered by element in the order of the structure's list, and are given only where an element's atoms differ by 0.05 e or more.", "A Bader charge is not an oxidation state: in a salt it's usually smaller, and in an alloy it also counts how the atoms share the space.", "Our own script averages the atoms' charges, and gives any maximum of the density on a bond between two like atoms of a non-metal or metalloid to those atoms.", "The remaining notes are on the crystal's structure and ground state.", "The gap in r²SCAN is typically 20 to 30% too narrow, by our tests."], "structure": {"cell": {"a": 7.348, "b": 10.415, "c": 11.135, "beta": 108.35}, "sites": [["Y", "4e", 0.0852, 0.117, 0.4117], ["Y", "4e", 0.2321, 0.6118, 0.7131], ["Y", "4e", 0.2764, 0.0941, 0.8051], ["Y", "4e", 0.4092, 0.6326, 0.0587], ["Al", "4e", 0.0883, 0.6801, 0.3842], ["Al", "4e", 0.4551, 0.1748, 0.1242], ["O", "4e", 0.0258, 0.5244, 0.3293], ["O", "4e", 0.0332, 0.2286, 0.7477], ["O", "4e", 0.1134, 0.7366, 0.5366], ["O", "4e", 0.1891, 0.0034, 0.6064], ["O", "4e", 0.3185, 0.7228, 0.3823], ["O", "4e", 0.3219, 0.2366, 0.9779], ["O", "4e", 0.3334, 0.0002, 0.3911], ["O", "4e", 0.4329, 0.0104, 0.1414], ["O", "4e", 0.4759, 0.2418, 0.7659]], "relaxed_in": "r²SCAN", "starting_structure": "a calculated one from the Materials Project"}, "values": {"mean_charges_e": {"Y": 2.26, "Al": 2.55, "O": -1.57}, "charges_of_unlike_sites_e": {"O1": -1.59, "O2": -1.58, "O3": -1.6, "O4": -1.48, "O5": -1.67, "O6": -1.59, "O7": -1.46, "O8": -1.6, "O9": -1.58}, "mean_basin_volumes_Å3": {"Y": 12.6, "Al": 3.6, "O": 16.1}}, "ground_state": {"method": "r²SCAN", "program": "our DFT code", "energy_above_hull_meV_per_atom": 22, "magnetic_order": "none"}, "run_times": {"this_property": ["Our DFT code, r²SCAN single point with Bader charges (60 atoms, 48 k-points): 70 s on 16 vCPUs (AMD EPYC)."]}}